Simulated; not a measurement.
{"series": "Exchange of X in MoX5 with SiH4, giving the hydride and SiH3–X, in the gas", "what_changes": "the ligand X", "about": "These values are gathered from the members' own records, and the series may have further members that aren't given here. A pair of members is compared in the methods that have both. The methods disagree on it if two put it in opposite orders, each by more than any stated margin, and it's otherwise too close to tell if one is within that margin. Signs are counted likewise. A percentage is null where the mean size is within the margin. Agreement between methods doesn't show that they're right.", "quantities": [{"quantity": "the reaction's enthalpy at 298 K, in kJ/mol", "methods_and_checks": ["Single points, in Gaussian bases, on PBE0-D3(BJ) structures, with shared vibrational and spin–orbit terms. CCSD(T) is in a triple-zeta basis, with MP2's correction to quadruple zeta. A member may never have been made. The check that follows covers only the members that are marked as within it. On 30 measured exchange enthalpies (nearly all the mean, per ligand, of replacing all of a centre's halides, methyls or hydrides with HF or water), ωB97M-V is off by a mean of 5 kJ/mol (11%), and passes the marks that were set beforehand."], "members": [{"member": "MoF5 (X = F)", "ωB97M-V": -31.4, "PBE0-D3(BJ)": -22.4, "r²SCAN-D4": -13.5, "ωB97M(2)": -24.6, "CCSD(T)": -42.3}, {"member": "MoCl5 (X = Cl)", "ωB97M-V": -34.2, "PBE0-D3(BJ)": -22.5, "r²SCAN-D4": -10.3, "ωB97M(2)": -17.8, "CCSD(T)": -28.2}, {"member": "MoBr5 (X = Br)", "ωB97M-V": -34.5, "PBE0-D3(BJ)": -22.2, "r²SCAN-D4": -13.6, "ωB97M(2)": -10.7, "CCSD(T)": -22.3}], "agreement": {"margin": 4.0, "all methods": {"on_each_member's_sign": {"agree": 3, "disagree": 0}, "on_each_pair's_order": {"agree": 0, "disagree": 0, "too_close_to_tell": 3}}, "PBE0-D3(BJ) against ωB97M-V": {"on_each_member's_sign": {"agree": 3, "disagree": 0}, "on_each_pair's_order": {"agree": 0, "disagree": 0, "too_close_to_tell": 3}, "mean_difference": 11.0, "mean_absolute_difference_as_percent_of_the_mean_size": 33.0, "mean_absolute_difference_in_changes_between_members_as_percent_of_their_mean_size": null}, "r²SCAN-D4 against ωB97M-V": {"on_each_member's_sign": {"agree": 3, "disagree": 0}, "on_each_pair's_order": {"agree": 0, "disagree": 0, "too_close_to_tell": 3}, "mean_difference": 20.9, "mean_absolute_difference_as_percent_of_the_mean_size": 62.6, "mean_absolute_difference_in_changes_between_members_as_percent_of_their_mean_size": null}, "ωB97M(2) against ωB97M-V": {"on_each_member's_sign": {"agree": 3, "disagree": 0}, "on_each_pair's_order": {"agree": 0, "disagree": 0, "too_close_to_tell": 3}, "mean_difference": 15.7, "mean_absolute_difference_as_percent_of_the_mean_size": 47.0, "mean_absolute_difference_in_changes_between_members_as_percent_of_their_mean_size": null}, "CCSD(T) against ωB97M-V": {"on_each_member's_sign": {"agree": 3, "disagree": 0}, "on_each_pair's_order": {"agree": 0, "disagree": 0, "too_close_to_tell": 3}, "mean_difference": 2.43, "mean_absolute_difference_as_percent_of_the_mean_size": 29.1, "mean_absolute_difference_in_changes_between_members_as_percent_of_their_mean_size": null}}}, {"quantity": "the saddle point's enthalpy over the separate reactants at 298 K, in kJ/mol", "methods_and_checks": ["Single points, in Gaussian bases, on PBE0-D3(BJ) structures, with shared vibrational and spin–orbit terms. CCSD(T) is in a triple-zeta basis, with MP2's correction to quadruple zeta. A member may never have been made. The check that follows covers only the members that are marked as within it. A check on 9 measured activation energies (of β-hydride elimination from alkyls of B, Al and Ga, and of the decay of SiH4, Si2H6 and GeH4) missed its marks, as only 5 gave a saddle in PBE0. With ωB97M-V added for such saddles, 9 of the same cases give one, and ωB97M-V is off by a mean of 10 kJ/mol (6.3%), and most on Si2H6, whose saddle lies under its products. Its changes between like molecules are 83% off, and too few are clear for a verdict. Any complex of the two reactants isn't calculated here. Where a Lewis acid meets a base such as NH3 or H2O, the barrier from their complex can be higher by 100 kJ/mol or more."], "members": [{"member": "MoF5 (X = F)", "ωB97M-V": 45.7, "PBE0-D3(BJ)": 44.4, "r²SCAN-D4": 41.1, "ωB97M(2)": 48.3, "CCSD(T)": 42.6}, {"member": "MoCl5 (X = Cl)", "ωB97M-V": 52.3, "PBE0-D3(BJ)": 46.5, "r²SCAN-D4": 57.5, "ωB97M(2)": 54.6, "CCSD(T)": 52.9}, {"member": "MoBr5 (X = Br)", "ωB97M-V": 49.0, "PBE0-D3(BJ)": 40.2, "r²SCAN-D4": 52.3, "ωB97M(2)": 53.9, "CCSD(T)": 49.7}], "agreement": {"margin": 4.0, "all methods": {"on_each_member's_sign": {"agree": 3, "disagree": 0}, "on_each_pair's_order": {"agree": 0, "disagree": 1, "too_close_to_tell": 2}}, "PBE0-D3(BJ) against ωB97M-V": {"on_each_member's_sign": {"agree": 3, "disagree": 0}, "on_each_pair's_order": {"agree": 0, "disagree": 0, "too_close_to_tell": 3}, "mean_difference": -5.3, "mean_absolute_difference_as_percent_of_the_mean_size": 10.8, "mean_absolute_difference_in_changes_between_members_as_percent_of_their_mean_size": 113.6}, "r²SCAN-D4 against ωB97M-V": {"on_each_member's_sign": {"agree": 3, "disagree": 0}, "on_each_pair's_order": {"agree": 1, "disagree": 0, "too_close_to_tell": 2}, "mean_difference": 1.3, "mean_absolute_difference_as_percent_of_the_mean_size": 8.9, "mean_absolute_difference_in_changes_between_members_as_percent_of_their_mean_size": 148.5}, "ωB97M(2) against ωB97M-V": {"on_each_member's_sign": {"agree": 3, "disagree": 0}, "on_each_pair's_order": {"agree": 1, "disagree": 0, "too_close_to_tell": 2}, "mean_difference": 3.27, "mean_absolute_difference_as_percent_of_the_mean_size": 6.7, "mean_absolute_difference_in_changes_between_members_as_percent_of_their_mean_size": 39.4}, "CCSD(T) against ωB97M-V": {"on_each_member's_sign": {"agree": 3, "disagree": 0}, "on_each_pair's_order": {"agree": 1, "disagree": 0, "too_close_to_tell": 2}, "mean_difference": -0.6, "mean_absolute_difference_as_percent_of_the_mean_size": 3.0, "mean_absolute_difference_in_changes_between_members_as_percent_of_their_mean_size": 57.6}}}]}